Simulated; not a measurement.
{"formula": "ScTi3Sn2C2", "space_group": "P3m1", "property": "Bader charges", "method": {"name": "r²SCAN, with Bader's analysis of the density", "program": "our DFT code", "known_error": "In our tests on over 100 crystals, our DFT code's and VASP's mean charges of an element differed by 0.01 e in the median, and by about 0.3 e at most, in perchlorates, where our DFT code's match a calculation with all the electrons."}, "notes": ["Sites are numbered by element in the order of the structure's list, and are given only where an element's atoms differ by 0.05 e or more.", "A Bader charge is not an oxidation state: in a salt it's usually smaller, and in an alloy it also counts how the atoms share the space.", "Our own script averages the atoms' charges, and gives any maximum of the density on a bond between two like atoms of a non-metal or metalloid to those atoms.", "Electrons between the atoms, as in an electride, count as an atom's unless the density has a maximum there.", "The values leave out spin–orbit coupling."], "structure": {"cell": {"a": 3.207, "c": 14.017}, "sites": [["Sc", "1a", 0, 0, 0], ["Ti", "1a", 0, 0, 0.3449], ["Ti", "1b", "1/3", "2/3", 0.5013], ["Ti", "1b", "1/3", "2/3", 0.8323], ["Sn", "1a", 0, 0, 0.667], ["Sn", "1b", "1/3", "2/3", 0.179], ["C", "1c", "2/3", "1/3", 0.4228], ["C", "1c", "2/3", "1/3", 0.9082]], "relaxed_in": "r²SCAN", "starting_structure": "a calculated one from the Open Quantum Materials Database"}, "values": {"mean_charges_e": {"Sc": 1.55, "Ti": 1.51, "Sn": -0.91, "C": -2.13}, "charges_of_unlike_sites_e": {"Sn1": -0.88, "Sn2": -0.94}, "mean_basin_volumes_Å3": {"Sc": 10.7, "Ti": 10.0, "Sn": 27.4, "C": 14.7}}, "ground_state": {"method": "r²SCAN", "program": "our DFT code", "energy_above_hull_meV_per_atom": 52, "magnetic_order": "none"}, "run_times": {"this_property": ["Our DFT code, r²SCAN single point with Bader charges (8 atoms, 900 k-points): 60 s on 4 vCPUs (Intel Xeon)."]}}